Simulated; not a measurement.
{"formula": "La3UO7", "space_group": "Cmcm", "property": "magnetic ordering temperature, exchange couplings and magnons", "method": {"name": "r²SCAN+U (U = 1 eV on uranium) fit to collinear orders' energies, with a classical Monte Carlo", "program": "The DFT code and UppASD 6.0.2", "known_error": "Our tests had too few crystals with such spins to give its error."}, "notes": ["These values belong to the calculated collinear order, which may well not be the real one, and another order would have others.", "The couplings are from the energies of collinear orders, with the relaxed crystal held. 14 runs were made, in cells of up to 44 atoms. The k-meshes have 16 to 36 points.", "The Curie–Weiss temperature is much rougher than an ordering temperature, and can have the wrong sign where couplings compete.", "With the same couplings, quantum spins S would have mean-field and Curie–Weiss temperatures (S + 1)/S times as large as these classical ones.", "With a U the couplings and magnons may still be too strong. Classical spins order too low, which can hide that in the temperature.", "The remaining notes are on the crystal's structure and ground state.", "The ground state's moments on uranium are the spins alone, without the orbital moments that spin–orbit coupling brings. The real moments on uranium, and their order, may be quite different, or they may vanish.", "In our tests on UO₂, CeO₂ and CeF₃, the gap in r²SCAN+U was about 1 to 3 eV too narrow (against the measured gaps in Chen and Kaltsoyannis, J. Phys. Chem. C 126, 11426, 2022; Lukens et al., Chemical Science, 2023; and Itoh et al., Journal of Luminescence, 2009).", "With spin–orbit coupling a gap in r²SCAN+U is usually too narrow, so it needn't be nearer the real one than the gap without.", "r²SCAN+U can choose the wrong magnetic order, or give one to a crystal that really has none."], "caution": "Some of these results are doubtful; see the notes after them.", "values": {"curie_temperature_K": null}, "structure": {"cell": {"a": 7.88, "b": 11.267, "c": 8.058}, "sites": [["La", "4a", 0, 0, 0], ["La", "8g", 0.2345, 0.2639, 0.25], ["U", "4b", 0, 0.5, 0], ["O", "4c", 0, 0.1345, 0.25], ["O", "4c", 0, 0.4206, 0.25], ["O", "4c", 0, 0.8708, 0.25], ["O", "16h", 0.2028, 0.3773, 0.5281]], "relaxed_in": "r²SCAN+U (U = 1 eV on uranium)", "starting_structure": "a calculated one from the Alexandria database"}, "ground_state": {"method": "r²SCAN+U", "program": "dft", "energy_above_hull_meV_per_atom": 0, "magnetic_order": "ferromagnetic", "kind_of_order_is_decided_in_this_method": false}, "notes_on_the_results": {"notes": ["Because of the f moments of U, none of the figures below is given as a value.", "They are fitted to E = −Σ J e·e over pairs of unit vectors, so a positive J favours parallel spins. There are 5 couplings, out to 8.1 Å, which take in those of longer bonds. Of the couplings, 1 is too small to tell from none, and taken as none. The fit misses the energies by 0.00 meV per spin, where those energies span 0.80 meV per spin. The spins are U 1.0 μB, by the orders' net moments. Spin–orbit coupling is left out, and the functional describes the f moments of U badly, so what follows may be far from the truth.", "The chief couplings in meV, each with the first atom's number of such neighbours: U–U +0.38 (2 at 4.03 Å), −0.01 (4 at 6.87 Å), 0.00 (8 at 7.97 Å), +0.01 (2 at 8.06 Å).", "All of one atom's couplings add up to: U +0.74 meV.", "Cooled in UppASD, the model ends in another collinear order, 0.04 meV per spin below this order. That gain is 8.6% of the cooled state's energy. In that state the U–U pairs at 6.87 Å that are parallel in this order have a mean cosine of −1.00, and the U–U pairs at 7.97 Å that are parallel in this order have a mean cosine of −1.00.", "In a classical Monte Carlo (UppASD) the cooled state orders at 0.89 K, against 3.1 K in mean field. That state isn't the collinear order that was calculated. The Curie–Weiss temperature is +2.9 K for these classical spins.", "The remaining notes are on the crystal's structure and ground state.", "The magnetic order is undecided, since the lowest states are too close to rank with confidence."]}, "run_times": {"this_property": ["r²SCAN+U single point, 13 runs (spin-polarised): from 18 s to 97 s (both of those: 44 atoms, 18 k-points) on 16 vCPUs, summing to 9.1 min.", "r²SCAN+U single point (22 atoms, 36 k-points, spin-polarised): 43 s on 4 vCPUs (Intel Xeon).", "UppASD, classical Heisenberg Monte Carlo temperature scan with the model's ground state (2 spins and 16 couplings per cell, supercells of some thousands of spins): 25 s on 16 vCPUs (AMD EPYC).", "Together these used 2.6 vCPU-hours."]}}